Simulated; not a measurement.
{"formula": "DyNi(SO4)(OH)3", "space_group": "Pnma", "property": "lattice thermal conductivity", "of": {"temperature_K": 300}, "method": {"name": "the phonons' Boltzmann equation with three-phonon, four-phonon and isotope scattering but none by spins, and wave-like tunnelling between branches, on forces from r²SCAN+U", "program": "Our DFT code, and phono3py 4.13, with our own scripts for the force constants, the four-phonon rates and the isotopes' scattering", "known_error": "In our test of r²SCAN near 300 K on 44 crystals that are bonded in three dimensions, it lay typically 13% above single crystals' measured values and 50% above polycrystals', and one in ten was off by a factor of 2. None of those was a metal or a magnet, or held hydrogen. Our first tests had four-phonon rates from the quartic constants alone. With this record's method, on r²SCAN's or r²SCAN+rVV10's forces from our DFT code, 68 crystals' conductivities near 300 K lay a median of 12% above their measured values, and missed them by a factor of 1.3 on average. Most of those have no molecular ion."}, "notes": ["The conductivity is a mean over directions, for the perfect lattice as it is at 0 K, whether or not that survives to this temperature.", "The force constants were fitted to the forces in 36 randomly displaced supercells, with Born charges found by perturbation theory in our DFT code with PBEsol+U, on the crystal as relaxed in that, with a U of 6.2 eV on Ni.", "The forces are those of the antiferromagnetic state that was calculated, at 0 K. Heat that the spins carry is left out, and so is their scattering of phonons. That scattering would lower the lattice's part, above all where the spins are disordered. In our test at 300 K, MnF₂, MnO and MnTe, and NiO and Fe₂O₃ with a U, came out at 0.7 to 1.4 times their measured conductivities, but Cr₂O₃ at 3.4 times.", "The strongest bonds set the cubic forces' share, which says little of a loosely held atom.", "The carriers' medians are weighted by the heat that each mode carries, and that of the free path needn't be the product of the other two. These medians follow whichever modes still carry the heat, so more scattering can raise them.", "Branches are counted from the lowest at each wavevector.", "The phonons' mesh has 75 wavevectors, and a listed mode's share of the heat is that of all its equivalent wavevectors together. The modes nearest Γ also stand for the longer waves that the mesh misses, so their shares, and those of the lowest frequencies, depend on the mesh.", "Tunnelling between branches is in the conductivity, and is left out of the shares of the heat and of the medians.", "The 4f levels of Dy, which scatter phonons and hold heat in a real crystal, are left out.", "Hydrogen's zero-point motion is large, and its effect on the force constants is left out. In our test, r²SCAN gave LiH 1.5 times its measured conductivity, and NaH 3 times a pressed pellet's.", "The heat capacity and the diffusivity too are the vibrations' alone.", "Wavevectors q are in the reciprocal axes of the conventional cell.", "Our tests of these vibrations against measurement had no crystal with a partly filled 4f shell in the core.", "The remaining notes are on the crystal's structure and ground state.", "Dy is calculated as trivalent, with its 4f electrons held in the core, so their moment and levels are left out. Its PAW file is pslibrary's, regenerated with an added f projector that was set by agreement with VASP.", "In our tests on oxides of divalent Mn or Ni, the gap in r²SCAN with a U was mostly too narrow, by up to 1.8 eV.", "r²SCAN+U can choose the wrong magnetic order, or give one to a crystal that really has none."], "caution": "The crystal's structure or ground state is in some doubt; see the notes after the results.", "values": {"conductivity_W_per_m_K": null, "conductivity_by_axis_W_per_m_K": {"a": null, "b": null, "c": 1.1}, "isotopically_pure_conductivity_W_per_m_K": null, "conductivity_in_100_nm_grains_W_per_m_K": 1.2, "conductivity_by_axis_within_one_100_nm_grain_W_per_m_K": {"a": null, "b": null, "c": 0.93}, "frequency_below_which_heat_is_carried_in_100_nm_grains_cm-1": {"50%": 62, "90%": 251}, "percent_of_heat_by_the_lowest_three_branches_in_100_nm_grains": 40, "lattice_thermal_diffusivity_mm2_per_s": null, "isochoric_heat_capacity_MJ_per_m3_K": 2.47, "heat_carriers": null, "frequency_below_which_heat_is_carried_cm-1": {"50%": 54, "90%": 226}, "percent_of_heat_by_frequency_cm-1": {"0 to 50": 42, "50 to 100": 33, "100 to 150": 9, "150 to 200": 5, "200 to 250": 4, "250 to 300": 2, "300 to 350": 1, "350 to 400": 2, "over 400": 3}, "percent_of_heat_by_branch": {"1": 11, "2": 31, "3": 5, "4": 16, "5": 1, "6": 2, "7 to 156": 34}, "modes_that_carry_the_most_heat": [{"branch": 4, "at": "q = (1/5, 0, 0)", "equivalent_wavevectors": 2, "frequency_cm-1": 54, "speed_km_per_s": 5.2, "lifetime_ps": 12, "percent_of_heat": 10.2}, {"branch": 2, "at": "q = (1/5, 0, 0)", "equivalent_wavevectors": 2, "frequency_cm-1": 30, "speed_km_per_s": 2.9, "lifetime_ps": 36, "percent_of_heat": 9.7}, {"branch": 2, "at": "q = (0, 1/5, 0)", "equivalent_wavevectors": 2, "frequency_cm-1": 30, "speed_km_per_s": 3.1, "lifetime_ps": 30, "percent_of_heat": 8.2}, {"branch": 1, "at": "q = (1/5, 0, 0)", "equivalent_wavevectors": 2, "frequency_cm-1": 30, "speed_km_per_s": 3.0, "lifetime_ps": 15, "percent_of_heat": 4.3}, {"branch": 2, "at": "q = (0, 0, 1/3)", "equivalent_wavevectors": 2, "frequency_cm-1": 33, "speed_km_per_s": 2.9, "lifetime_ps": 12, "percent_of_heat": 4.1}, {"branch": 2, "at": "q = (1/5, 0, 1/3)", "equivalent_wavevectors": 4, "frequency_cm-1": 42, "speed_km_per_s": 2.7, "lifetime_ps": 8.0, "percent_of_heat": 3.5}, {"branch": 4, "at": "q = (0, 0, 1/3)", "equivalent_wavevectors": 2, "frequency_cm-1": 56, "speed_km_per_s": 3.4, "lifetime_ps": 6.5, "percent_of_heat": 3.0}, {"branch": 7, "at": "q = (1/5, 0, 1/3)", "equivalent_wavevectors": 4, "frequency_cm-1": 76, "speed_km_per_s": 3.8, "lifetime_ps": 3.2, "percent_of_heat": 2.8}], "heat_capacity_weighted_anharmonic_linewidth_percent_of_frequency": 2.7, "cubic_forces_at_classical_thermal_displacements_percent_of_harmonic": 15, "four_phonon_percent_of_heat_carrying_phonons_scattering": null, "tunnelling_percent_of_conductivity": null}, "structure": {"cell": {"a": 6.951, "b": 7.236, "c": 10.291}, "sites": [["Dy", "4c", 0.2395, 0.25, 0.197], ["Ni", "4a", 0, 0, 0], ["H", "4c", 0.2301, 0.25, 0.9256], ["H", "8d", 0.0231, 0.0486, 0.7623], ["S", "4c", 0.1199, 0.25, 0.5544], ["O", "4c", 0.0511, 0.25, 0.4171], ["O", "4c", 0.127, 0.25, 0.9896], ["O", "4c", 0.4595, 0.25, 0.8527], ["O", "8d", 0.0466, 0.5667, 0.8079], ["O", "8d", 0.2368, 0.0816, 0.5762]], "relaxed_in": "r²SCAN+U (U = 2.4 eV on Ni)", "starting_structure": "a measured one from the Crystallography Open Database"}, "ground_state": {"method": "r²SCAN+U", "program": "our DFT code", "energy_above_hull_meV_per_atom": 0, "magnetic_order_without_4f_moments": "antiferromagnetic"}, "notes_on_the_results": {"notes": ["The isotopes' scattering is by Tamura's formula, with each atom's density of modes from our own sum over 6,410 wavevectors, in place of phono3py's widths.", "The four-phonon rates are our own sum of the golden rule. Beside the quartic constants, their amplitude has the cubic ones in second order, which cancel much of the quartic term where stiff bonds swing.", "Resonances, which the three-phonon rates already count, are subtracted from the four-phonon ones, and a rate that then falls below zero is set to zero.", "The values along a and b aren't settled, since in the relaxation-time approximation they change by up to 26% between a coarser mesh of phonons and this one.", "The bulk crystal's mean conductivity isn't settled, since in the relaxation-time approximation it changes by 15% between a coarser mesh of phonons and this one. That goes for the figures that rest on it too, and the value in grains and the shares of the heat are only rough.", "The values by direction may not be converged, since the mesh of phonons has only 75 wavevectors.", "The conductivity would be 6% higher without four-phonon scattering, and unchanged in the relaxation-time approximation.", "Our own correction for the longest sound waves, which phono3py's mesh samples poorly, gives 18% of the conductivity.", "The grains' walls are taken to scatter every phonon. The conductivity in grains includes 0.28 W/(m K) of tunnelling, which was calculated again with the walls' scattering added to the modes' widths. The values by axis within one grain include tunnelling.", "Tunnelling isn't calculated again for the mean values without four-phonon scattering and with one isotope of each element, but is held at 0.28 W/(m K).", "By the fitted force constants, the lowest optical mode at Γ is 45 cm⁻¹, moving the atoms mostly along b, with 67% of its kinetic energy on Dy and 21% on O; and the lowest mode of the waves that double the cell, at q = (0, 0, 1/2), is 40 cm⁻¹, moving the atoms mostly along b, with 53% of its kinetic energy on Dy, 28% on O and 10% on Ni. A mode can be low because its atoms are heavy, so these shares needn't show which atom is held most loosely.", "A separate calculation of its harmonic spectrum, by frozen waves, found no imaginary mode at its own wavevectors.", "The remaining notes are on the crystal's structure and ground state.", "Learned potentials relaxed some other structures of this formula and put them higher, and DFT didn't calculate them, so one may still be lower."]}, "run_times": {"this_property": ["Drawing of randomly displaced supercells: 4 s on 4 vCPUs (AMD EPYC).", "Our DFT code, r²SCAN+U single point, 40 runs (spin-polarised): from 25 s (156 atoms, 2 k-points) to 3.8 min (260 atoms, 6 k-points) on 16 vCPUs, summing to 47 min.", "Our DFT code, PBEsol+U single point, 2 runs (52 atoms, spin-polarised): 44 s (24 k-points) and 83 s (90 k-points) on 16 vCPUs (AMD EPYC).", "Our DFT code, PBEsol+U relaxation (52 atoms, 24 k-points, spin-polarised, 8 steps): 3.5 min on 16 vCPUs (AMD EPYC).", "Our DFT code, PBEsol+U single point with band energies, 3 runs (52 atoms, 90 k-points, spin-polarised): from 74 s (bands at 15 k-points) to 2.1 min (bands at 57 k-points) on 16 vCPUs (AMD EPYC), summing to 4.9 min.", "Our DFT code, PBEsol+U DFPT permittivity and Born charges with their ground state (52 atoms, 24 k-points, spin-polarised): 10 min on 16 vCPUs (AMD EPYC).", "phono3py and our own script, phonon Boltzmann transport with three-phonon scattering and randomly sampled four-phonon processes, after a fit of force constants to given forces (52 atoms, 75 three-phonon q-points): 37 min on 16 vCPUs (AMD EPYC).", "Together these used 28 vCPU-hours."]}}